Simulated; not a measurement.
{"formula": "Sr6PdPt2", "space_group": "P-31m", "property": "orbital make-up of the electronic states", "method": {"name": "r²SCAN, with Löwdin's projections of the states", "program": "our DFT code", "known_error": "In our tests on 61 crystals, our DFT code and VASP agreed within 0.05 eV on a centre and 1 point on a share nine times in ten, but another choice of orbitals often changes a share by 10 to 60% of itself, and typically moves a centre by 0.1 eV, or by 0.3 for an early metal's d and 0.7 for a metal's p."}, "notes": ["Our DFT code projects the states on free atoms' orbitals, made orthogonal by Löwdin's method, and our own script averages over energy, so counts and shares are approximate.", "A shell's centre is the mean energy of the middle 80% of its filled states, over all its element's atoms, and its marks are the means around their 10% and 90% points. Its count includes its share of the bonds, so a formally empty shell has one too.", "Energies are from the Fermi level, and states are counted down to −12 eV. A shell may have gaps between its marks, so its centre is a mean and needn't be a level. Weight in a distant band can pull a mark far out, and the centre too.", "Densities of states are of both spins, and are converged to about 5%, except beside narrow peaks and in dips. Those at the Fermi level are averaged over about 0.1 eV, so beside a steep edge they take in its tail.", "The rest of the states lies in shells that aren't named, such as most elements' outer s, or in no orbital, as between the atoms. Most metals' empty p shells aren't projected on, so their neighbours' counts and shares take in part of that weight.", "The empty d shell of Sr is projected on for the shares, and not for the counts.", "The d shell of Sr is wide enough to take in part of the neighbours' states, so its weight at the Fermi level can be too high.", "These states are calculated without spin–orbit coupling, which would split Pt 5d."], "values": {"filled_shells": {"Pd 4d": {"electrons_per_atom": 9.8, "centre_eV": -2.65, "lower_mark_eV": -2.8, "upper_mark_eV": -2.6}, "Pt 5d": {"electrons_per_atom": 9.6, "centre_eV": -2.86, "lower_mark_eV": -3.1, "upper_mark_eV": -2.5}}, "states_at_the_fermi_level_per_eV_per_atom": 0.47, "mean_states_per_eV_per_atom_in_ranges_from_the_fermi_level": {"−1.5 to 0 eV": 0.44, "−0.3 to 0 eV": 0.46, "0 to 0.3 eV": 0.57, "0 to 1.5 eV": 0.73}, "shares_at_the_fermi_level_percent": {"Sr 4d": 63, "Pt 5d": 2, "Pd 4d": 1, "the rest": 33}, "states_at_the_fermi_level_per_eV_per_atom_of_its_element": {"Sr 4d": 0.45, "Pd 4d": 0.05, "Pt 5d": 0.048}}, "structure": {"cell": {"a": 7.427, "c": 7.125}, "sites": [["Sr", "6k", 0.3348, 0, 0.2587], ["Pd", "1a", 0, 0, 0], ["Pt", "2d", "1/3", "2/3", 0.5]], "relaxed_in": "r²SCAN", "starting_structure": "a calculated one from the Alexandria database"}, "ground_state": {"method": "r²SCAN", "program": "our DFT code", "energy_above_hull_meV_per_atom": 38, "magnetic_order": "none"}, "notes_on_the_results": {"notes": ["Within 1.5 eV of the Fermi level the density of states, per eV and atom and averaged over about 0.1 eV, is highest (1.16) at the upper end of that range. Unaveraged, it is under 0.002, as in a gap or a very light band, from about −1.90 to −1.45 eV."]}, "run_times": {"this_property": ["Our DFT code, r²SCAN single point with density of states, 2 runs (9 atoms, 180 k-points, 900-point k-mesh for the density of states): 17 to 21 s each on 16 vCPUs (AMD EPYC).", "Of these, the runs added for the analysis of the shells (methods run: r²SCAN) used 4.5 vCPU-minutes.", "Of these, the runs added for the analysis of the Fermi level (methods run: r²SCAN) used 5.6 vCPU-minutes.", "A calculation may also rest on runs that weren't added for it."]}}